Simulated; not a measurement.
{"formula": "TbBi2O4Br", "space_group": "P4/mmm", "property": "point defect", "of": {"defect": "Fe on Tb's site"}, "method": {"name": "r²SCAN supercell at one k-point, searched from several starting structures in PBEsol, relaxed in VASP, given its energies by single points in our DFT code, corrected for its size, and set against HSE06's band edges", "program": "VASP 6.6.1 for the supercells' structures, with our DFT code for their energies, our DFT code for the band edges and the permittivity, and pydefect 0.10.1 for the correction", "known_error": "Twenty-nine levels of Ti to Cu, nearly all in tetrahedral semiconductors, were 0.2 eV from measured ones on average, but both in gaps of over 3.5 eV were 0.8 too high; formation energies were 0.5 eV off for Schottky and Frenkel pairs, nearly all in halides, and a like calculation of neutral oxygen vacancies was 0.8 eV off. All those tests but the oxygen vacancies' had VASP's energies for the supercells, and not our DFT code's. The cells weren't relaxed again in our DFT code, which would usually change the energies only slightly. A capture's relaxation and emission peak are more sensitive to that."}, "notes": ["Charges from +1 to −3 were calculated, in a supercell of 64 atoms whose images lie 11.0 Å apart. There, at one mean-value k-point, away from Γ, VASP relaxed 28 defect structures with PBEsol, and then, with r²SCAN, the best at each charge that the defect held. A relaxation stops, often at its first step in the second functional, once it is predicted to gain under 4 meV more in the first or 8 meV in the second, and that gain is counted. One that runs out of steps may have up to 50 meV left. The size correction (after Kumagai and Oba) uses a static permittivity of 16 to 28 by axis.", "The competing phases have Tb only as trivalent, so a real phase with another valence could raise the defect's least cost.", "Br₂ and O₂ are taken as no richer than at 1000 K and 1 bar, and all else is at 0 K.", "The remaining notes are on the crystal's structure and ground state.", "Tb is calculated as trivalent, with its 4f electrons held in the core, so their moment and levels are left out. Its PAW file is pslibrary's, regenerated with an added f projector that was set by agreement with VASP.", "Tb's filled 4f level can really lie above the anions' bands, and narrow the gap greatly.", "The gap in r²SCAN is typically 20 to 30% too narrow, by our tests.", "With spin–orbit coupling a gap in r²SCAN is usually too narrow, so it needn't be nearer the real one than the gap without.", "The ground state's values with spin–orbit coupling are our DFT code's without it, plus the changes that VASP finds in r²SCAN, since our DFT code can't add it with our PAW files that hold 4f electrons in the core."], "caution": "Some of these results are doubtful; see the notes after them.", "structure": {"cell": {"a": 3.886, "c": 9.265}, "sites": [["Tb", "1a", 0, 0, 0], ["Bi", "2h", 0.5, 0.5, 0.2683], ["O", "4i", 0, 0.5, 0.1497], ["Br", "1b", 0, 0, 0.5]], "relaxed_in": "r²SCAN", "starting_structure": "a measured one from the Crystallography Open Database"}, "values": {"host_band_gap_eV": 2.27, "stable_charges": [1, 0, -1], "transition_levels": [{"charges": "+1/0", "above_valence_band_eV": 0.49, "below_conduction_band_eV": 1.78}, {"charges": "0/-1", "above_valence_band_eV": 2.23, "below_conduction_band_eV": 0.04}], "formation_energy_with_fermi_level_at_valence_band_top_eV": {"+1": 0.96, "0": 1.45, "-1": 3.68}, "formation_energy_with_fermi_level_in_mid_gap_eV": 1.45, "growth_for_these_energies": {"favours_the_defect": "most", "chemical_potentials_from_elements_at_0_K_eV": {"Fe": -0.81, "Tb": -6.91}, "in_equilibrium_with": ["solid Bi₄O₅Br₂ from the Materials Project", "solid Fe₂O₃ from the Materials Project"]}, "unpaired_electrons_outside_4f_shells": {"+1": 4, "0": 5, "-1": 4}, "capture_of_a_carrier": {"charge_before": 1, "captures": "electron", "zero_phonon_line_eV": 1.78, "relaxation_energy_eV": 1.54, "mean_phonon_energy_meV": 56, "huang_rhys_factor": null, "classical_barrier_to_nonradiative_capture_eV": 0.01, "emission_peak_if_radiative_eV": null, "emission_width_at_300_K_eV": null}}, "ground_state": {"method": "r²SCAN", "program": "our DFT code", "energy_above_hull_meV_per_atom": 0, "magnetic_order_without_4f_moments": "none"}, "notes_on_the_results": {"notes": ["Aligned by the mean electrostatic potential, HSE06's valence-band top lies 0.41 eV below r²SCAN's, and its conduction-band bottom 0.13 eV above r²SCAN's, whose gap is 1.74 eV with the supercell's settings. These values leave out spin–orbit coupling, which narrows the ground state's gap by 0.18 eV. The 4f electrons of Tb are held in the core, so any band edge, level or trapping that they would bring is left out. Unless it is said below, a deep level stays put while those edges move, so its depth changes by that edge's shift.", "The formation energies and levels are from single points in our DFT code with r²SCAN, at the same k-point, on the structures that VASP relaxed: the perfect cell's and the defect's at charges of +1, 0, −1 and −3. The elements' energies are our DFT code's too, as the chemical potentials are. The structures, the spins, the orbitals that decide which states count and the relaxation that follows a capture are VASP's. So are r²SCAN's own gap and band edges above. Any other structure's energy is VASP's, plus the two codes' difference at the nearest of those charges. Our DFT code holds the 4f electrons of Tb in the core too, with an f projector that was set by agreement with VASP.", "At a charge of −1, with four unpaired electrons and 94% of the atoms' spin on one Fe, it has 8 O at 2.34 Å, where Tb had 8 O at 2.39 Å. At a charge of 0, with five unpaired electrons and 85% of the atoms' spin on one Fe, it has 5 O at 2.05 to 2.12 Å, where Tb had 8 O at 2.39 Å (of which 3 O are now 2.59 to 3.14 Å away), and lies 0.5 Å off the site. At a charge of +1, with four unpaired electrons and 86% of the atoms' spin on one Fe, it has 4 O at 1.84 Å, where Tb had 8 O at 2.39 Å (of which 4 O are now 2.89 to 3.29 Å away), and lies 1.0 Å off the site.", "At a charge of +1 the defect can capture an electron from the conduction-band bottom, which frees 1.78 eV. The atoms then move, by 7.6 amu^½ Å in mass-weighted distance, and give 1.54 eV to phonons, so the emission peaks at 0.24 eV. Of that relaxation, 0.25 eV is the correction for the cell's size, mostly for the ions' polarisation beyond it. The motion and its forces are only those within the cell. By the forces that set off that motion, the phonons' mean energy is 56 meV, and so the Huang–Rhys factor is 27. That makes the band 0.69 eV wide at half its height in the cold, and 0.78 eV at 300 K. The two states' parabolas cross 0.01 eV up, which is the classical barrier to capture without light. Any error in HSE06's gap passes into these energies. Stiff modes rule the phonons' mean energy, and far softer ones the atoms' motion, so that Huang–Rhys factor can't be trusted. This isn't the light of a transition within Fe's own d or f shells, which wasn't calculated. By these energies so much of what the capture frees goes to phonons that it would hardly give light, so its peak and width are only for information. In our tests in GaN, this method's emission peaks were 0.15 to 0.9 eV too low.", "Where Fe has a partly filled d or f shell, its levels are less sure, since r²SCAN misplaces such a shell. A real Tb ion may take a hole itself, and turn tetravalent, so a state or level that has holes on other atoms may not be real.", "With the Fermi level at the valence-band top, the formation energy is 12.01 eV at a charge of −3. By these runs that charge is never stable, and in a larger cell the defect may not keep it.", "The level (0/−1) lies inside r²SCAN's own conduction band, and would leave the gap if it moved with that edge to HSE06's. The level (0/−1) lies so near the conduction-band bottom that the charge −1 may not be stable. Only the nearest neighbours are listed, so longer bonds may be left out.", "The remaining notes are on the crystal's structure and ground state.", "The ground state's band edges weren't searched for again with spin–orbit coupling, so its gap with that may be too wide."]}, "run_times": {"this_property": ["Our DFT code, r²SCAN single point, 2 runs (8 atoms): 11 s (72 k-points) and 13 s (256 k-points) on 4 vCPUs (Intel Xeon).", "Our DFT code, HSE06 single point with band energies (8 atoms, 72 k-points, bands at 2 k-points): 33 s on 16 vCPUs (Intel Xeon).", "Our DFT code, r²SCAN single point with band energies (8 atoms, 128 k-points, bands at 4 k-points): 14 s on 4 vCPUs (Intel Xeon).", "Our DFT code, r²SCAN DFPT Γ-point phonons, permittivity and Born charges with their ground state (8 atoms, 100 k-points, 400-point k-mesh for the field's response in a reduced basis, 1,176-point k-mesh for the sum of the electric susceptibility): 80 s on 16 vCPUs (AMD EPYC).", "pydefect, finite-size charge corrections, 29 runs: 1 to 3 s each on 4 vCPUs, summing to 57 s.", "Our DFT code, r²SCAN single point, 5 runs (64 atoms, 1 k-point): from 12 s (charged cell) to 20 s (spin-polarised) on 16 vCPUs (Intel Xeon), summing to 80 s.", "Its runs, timed or not, include those on the perfect crystal, and any on an element, but not those behind its hull of competing phases."]}}